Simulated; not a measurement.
{"formula": "LiAgMgBr4", "space_group": "Imma", "property": "Bader charges", "method": {"name": "r²SCAN+rVV10, with Bader's analysis of the density", "program": "our DFT code", "known_error": "In our tests on over 100 crystals, our DFT code's and VASP's mean charges of an element differed by 0.01 e in the median, and by about 0.3 e at most, in perchlorates, where our DFT code's match a calculation with all the electrons."}, "notes": ["A Bader charge is not an oxidation state: in a salt it's usually smaller, and in an alloy it also counts how the atoms share the space.", "Our own script averages the atoms' charges, and gives any maximum of the density on a bond between two like atoms of a non-metal or metalloid to those atoms.", "The remaining notes are on the crystal's structure and ground state.", "r²SCAN+rVV10 puts Cu's and Ag's filled d levels too high, so such a compound's gap is typically 1 to 2 eV too narrow, and can close."], "structure": {"cell": {"a": 7.841, "b": 8.046, "c": 11.356}, "sites": [["Li", "4c", 0.25, 0.25, 0.25], ["Ag", "4e", 0, 0.25, 0.6462], ["Mg", "4a", 0, 0, 0], ["Br", "8h", 0, 0.0252, 0.2312], ["Br", "8i", 0.2324, 0.25, 0.0036]], "relaxed_in": "r²SCAN+rVV10", "starting_structure": "a calculated one from the Alexandria database"}, "values": {"mean_charges_e": {"Li": 0.91, "Ag": 0.5, "Mg": 1.71, "Br": -0.78}, "mean_basin_volumes_Å3": {"Li": 3.9, "Ag": 24.2, "Mg": 6.0, "Br": 36.2}}, "ground_state": {"method": "r²SCAN+rVV10", "program": "our DFT code", "energy_above_hull_meV_per_atom": 29, "magnetic_order": "none"}, "run_times": {"this_property": ["Our DFT code, r²SCAN+rVV10 single point with Bader charges (14 atoms, 5×5×5 k-mesh): 47 s on 4 vCPUs (Intel Xeon)."]}}